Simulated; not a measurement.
{"formula": "MgTa4Rh5", "space_group": "P4/mmm", "property": "optical response and colour of a metal", "method": {"name": "r²SCAN", "program": "dft", "known_error": "In our tests on 21 metals, its reflectance near 633 nm missed the measured one by 4 percentage points in the median, but by 19 to 28 in copper, TiN and AuAl₂, and in an earlier test by 38 in VN."}, "notes": ["The spectrum is that of independent particles, without local fields or spin–orbit coupling. The free electrons' damping isn't calculated, but taken as 0.1 eV. The transitions between bands are smeared by 0.1 eV, and their lifetimes, which would smooth peaks and dips, are left out.", "A reflectance is a flat surface's at normal incidence, and the colour is that of its mirror reflection in daylight. They and ε are means over polarisations. The film is free-standing and has that mean ε, and the sunlight is AM1.5G. The sphere is far smaller than the wavelength, and a value for a range is a mean over photon energy. The dip is the lowest clear local minimum from 390 to 750 nm, and its place is only rough.", "The lowest plasmon is taken as the first energy at which ε₁ rises through zero with an ε₂ under 2, or under 5 if that zero is sharp. The strongest peak of energy loss can lie far higher. Over 8 eV ε₁ often grazes zero, so the plasmon can be many eV wide, and another zero could have counted. Its energy hasn't been tested against measurement."], "values": {"unscreened_plasma_energy_of_free_electrons_eV": 5.75, "least_unscreened_plasma_energy_over_polarisations_eV": 5.15, "polarisation_of_plasmon_and_onset": "across c", "lowest_plasmon_eV": 14.46, "interband_onset_eV": null, "reflectance_percent": {"450 nm": 52, "550 nm": 58, "633 nm": 56, "650 nm": 55}, "permittivity_at_633_nm": {"ε1": 1.9, "ε2": 27}, "dip_in_reflectance": {"wavelength_nm": 690, "reflectance_percent": 54}, "interband_ε2": {"0.5 eV": 63, "0.75 eV": 30, "1 eV": 23, "1.25 eV": 20, "1.5 eV": 20, "2 eV": 26, "3 eV": 16, "5 eV": 11}, "colour_CIELAB": {"L*": 80, "a*": -3, "b*": 4, "C*": 5}, "sunlight_absorbed_by_an_opaque_piece_percent": 37, "daylight_through_a_10_nm_film_percent": 18, "width_of_hyperbolic_range_eV": 0.0, "absorption_of_a_small_sphere_in_water_um2_per_um3": {"400 to 700 nm": 13, "700 to 1350 nm": 5.7}, "mean_interband_ε2_from_800_to_2500_nm": 27}, "structure": {"cell": {"a": 2.91, "c": 18.323}, "sites": [["Mg", "1a", 0, 0, 0], ["Ta", "2g", 0, 0, 0.1918], ["Ta", "2g", 0, 0, 0.3976], ["Rh", "1d", 0.5, 0.5, 0.5], ["Rh", "2h", 0.5, 0.5, 0.0975], ["Rh", "2h", 0.5, 0.5, 0.2947]], "relaxed_in": "r²SCAN", "starting_structure": "a calculated one from the Alexandria database"}, "ground_state": {"method": "r²SCAN", "program": "dft", "energy_above_hull_meV_per_atom": 52, "magnetic_order": "none"}, "notes_on_the_results": {"notes": ["The free electrons' plasma energy is 5.75 eV (6.0 across c and 5.1 along c). The plasmon is given for light polarised across c, where the crystal conducts best. That polarisation's ε₁ first rises through zero at 1.46 eV, but with an ε₂ of 24 that is too damped to count as a plasmon. The lowest zero that is sharp, or has little loss, is the plasmon at 14.46 eV.", "Up to 8 eV, the mean ε₂ of the transitions between bands has local peaks of 26 at 2.0 eV and 13 at 5.8 eV. For light polarised across c, the ε₂ of the transitions between bands is already over 1 at 0.3 eV, the lowest energy that is looked at, so no onset is given. A clear window, in which it stays under 1 just above the plasmon, is looked for only where the plasmon lies under 5 eV.", "At 633 nm, by axis, ε is 1.6 + 32i across c and 2.4 + 16i along c. Depending on the polarisation, it reflects 60% across c and 48% along c, a contrast of 13 points by the unrounded values.", "The absorption of a small sphere of it in water has no strong, clear peak between 0.5 and 5 eV, but rises to 50 μm² per μm³ by 5 eV. The sphere's plasmon needs ε₁ near −3.5 and a small ε₂.", "From 2.58 eV to 4.83 eV, ε₁ is negative for one polarisation and positive for another, and that is the widest of several such stretches. But to count as hyperbolic it has to be larger in size than ε₂ in both, and no such range is 0.05 eV wide. Within that stretch it comes nearest at 3.80 eV, where ε is −3.7 + 14i across c and 4.4 + 12i along c."]}, "run_times": {"this_property": ["r²SCAN single point with independent-particle optics (10 atoms, 484 k-points, 242-point k-mesh for the optics, 171 bands, k·p interpolation between the k-points): 2.0 min on 4 vCPUs (Intel Xeon)."]}}